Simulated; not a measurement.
{"conductor": "NiSi (MnP type)", "space_group": "Pnma (62)", "shape": "a free-standing wire along [100]", "atoms_in_the_bare_cut's_repeat": "Ni3Si3", "nominal_diameter_nm_at_r²SCAN's_lattice": 0.42, "series": ["The wires of NiSi (MnP type) along [100]"], "about": "The ballistic conductance counts the channels that are open along the current, with the atoms at rest. It's the most that this perfect periodic structure could pass, with ideal contacts, and isn't a resistivity: a real line conducts far less once it's longer than a mean free path, and roughness can scatter its surface's states most.", "method": "Plane-wave PAW DFT in VASP, in r²SCAN, PBEsol and RPBE, at 450 eV, with the datasets Si and Ni, about 11 Å of vacuum and no dipole correction. The structure is r²SCAN's, and in PBEsol and RPBE it's scaled evenly to that method's own bulk volume, without being relaxed again. The self-consistent run, which gives the work function, has a Gaussian smearing of 0.06 eV, and k-points that span 60 Å or more. In its fixed potential we took the bands and their slopes at 52 k-points in r²SCAN, on a mesh that is 4 times as fine near the Fermi level. Our own script then continued each level linearly across its cell of that mesh, found the chemical potential at 300 K, and averaged the number of open channels over the electrons' energies. The bulk's values are calculated likewise, along the same direction. The nominal diameter and cross-section are those of a cylinder that holds the conductor's atoms at the bulk's mean volume for an atom. The excess energy is at 0 K, over as much of the bulk crystal as its atoms make. 1 fΩ m² is 10⁻¹⁵ Ω m², and one quantum is 77.5 µS.", "structure_found_by": "Of the round cuts of about this diameter through the crystal, we took the one that breaks the fewest bonds for its girth and keeps near the formula, by a count of bonds and not by DFT. It keeps r²SCAN's bulk lattice along its axis, in the shortest repeat. PBEsol relaxed all its atoms, both as cut and from a shaken start with no symmetry. The shaken one ended no lower, to within 4 meV, so r²SCAN then relaxed the other. Longer repeats and other packings weren't searched, so it needn't be the lowest form, and a real wire might reconstruct or break up. r²SCAN's relaxation has 0.1 eV of smearing, and k-points that span 40 Å or more. With those it also tried a start with parallel moments and one with mixed signs. No moment of 0.1 μB stayed that lowers the cell by 3 meV, so the final runs start with no spin. r²SCAN was also searched again with its final run's settings, from parallel and mixed moments, and the lowest settled state is taken if it's over 3 meV lower, in that method alone and with no further relaxation.", "tests": "Our sums gave free electrons' exact conductance within 1% in one, two and three dimensions, but they can miscount at a node or a small gap, usually upwards, unless the mesh there is very fine. Several metals' bulk conductances are within about 1% of those that a second code, our DFT code, gave by another method, and CoSi's and CuAl2's within 3%. A finer mesh moved most tested bulks' by at most about 1%. In six wires, of Cu, Ru, Mo, NiAl, CoSi and NbAs, a cutoff of 600 eV, 5 Å more vacuum or denser k-points in the self-consistent run moved r²SCAN's conductance by at most 1.3%, its excess energy by 0.2% and its work function by 0.09 eV (2%). Two other settings matter more. ", "lab_check": "The conductance hasn't been checked against measurements. The work functions missed our check, on 24 clean faces of ten elements, in films of 1.5 nm or more, against Derry, Kern and Worth's recommended values (as arXiv:1902.07811 quotes them). On average r²SCAN's were 0.28 eV (5.9%) off, PBEsol's 0.20 eV (4.2%) and RPBE's 0.41 eV (8.7%), mostly too low, where our mark was 5%. Their changes between faces were 38 to 43% off, against a mark of 35%, though about 89% had the right sign.", "doubts": ["Some of these results are doubtful; see the notes after them."], "results": {"r²SCAN": {"ballistic_conductance_along": {"[100]": {"in_quanta_of_2e2_over_h": 0.022, "per_area_of_the_cross_section_per_fOhm_m2": 0.0122, "the_bulk's_per_fOhm_m2": 0.647, "over_the_bulk's": 0.0189, "quanta_with_the_chemical_potential_shifted_by_eV": {"-0.2": 1.76, "-0.1": 0.248, "+0.1": 0.523, "+0.2": 1.72}, "conductivity_over_the_bulk's_if_all_states_had_one_lifetime": 0.0045}}, "gap_eV": 0.26, "density_of_states_at_the_chemical_potential_per_eV_and_atom_of_the_conductor": 0.0325, "the_bulk's_density_of_states": 0.248, "work_function_eV": 4.6, "excess_energy_eV_per_atom": 1.552, "excess_energy_per_nominal_surface_J_m2": 2.2}, "PBEsol": {"lengths_scaled_by": 0.9976, "ballistic_conductance_along": {"[100]": {"in_quanta_of_2e2_over_h": 0.0438, "per_area_of_the_cross_section_per_fOhm_m2": 0.0244, "the_bulk's_per_fOhm_m2": 0.654, "over_the_bulk's": 0.0374, "quanta_with_the_chemical_potential_shifted_by_eV": {"-0.2": 1.55, "-0.1": 0.433, "+0.1": 0.8, "+0.2": 1.79}, "conductivity_over_the_bulk's_if_all_states_had_one_lifetime": 0.0095}}, "gap_eV": 0.23, "density_of_states_at_the_chemical_potential_per_eV_and_atom_of_the_conductor": 0.0632, "the_bulk's_density_of_states": 0.258, "work_function_eV": 4.59, "excess_energy_eV_per_atom": 1.634, "excess_energy_per_nominal_surface_J_m2": 2.33}, "RPBE": {"lengths_scaled_by": 1.0158, "ballistic_conductance_along": {"[100]": {"in_quanta_of_2e2_over_h": 0.0411, "per_area_of_the_cross_section_per_fOhm_m2": 0.0221, "the_bulk's_per_fOhm_m2": 0.637, "over_the_bulk's": 0.0347, "quanta_with_the_chemical_potential_shifted_by_eV": {"-0.2": 1.35, "-0.1": 0.431, "+0.1": 0.792, "+0.2": 1.85}, "conductivity_over_the_bulk's_if_all_states_had_one_lifetime": 0.0092}}, "gap_eV": 0.24, "density_of_states_at_the_chemical_potential_per_eV_and_atom_of_the_conductor": 0.0584, "the_bulk's_density_of_states": 0.276, "work_function_eV": 4.44, "excess_energy_eV_per_atom": 1.265, "excess_energy_per_nominal_surface_J_m2": 1.74}}, "agreement_on_the_conductance_per_area": {"[100]": {"range_across_methods_as_percent_of_their_mean": 62, "it_is": "below the bulk's in every method"}}, "inside_the_wire": {"about": "In r²SCAN.", "a_bond_joins_atoms_of_the_ideal_cut_within_A": 2.72, "percent_of_the_bulk's_bonds_lost": 52, "mean_change_in_a_bond's_length_percent": -1.6, "widest_distance_across_between_nuclei_A": 3.3, "percent_of_atoms_that_lost_a_bond": 100}, "structure_in_r²SCAN": {"repeat_A": [[5.1166, 0.0, 0.0]], "currents'_directions": {"[100]": [1.0, 0.0, 0.0]}, "atoms_A": [["Si", 1.173, 4.515, 7.287], ["Ni", 2.889, 3.922, 6.039], ["Si", 4.332, 2.453, 6.826], ["Ni", 1.423, 2.329, 7.074], ["Ni", 0.323, 3.775, 5.394], ["Si", 4.334, 5.507, 6.352]]}, "notes_on_the_results": {"doubts": ["An atom moved by 1.4 Å from the ideal cut, so this has partly rebuilt itself, and may no longer have the named faces or the crystal's packing.", "In r²SCAN, PBEsol and RPBE it has a gap, so only thermal carriers conduct, and their number is very unsure, as these functionals usually underestimate gaps. The work function is then counted from within that gap."]}, "run_times": ["r²SCAN relaxation of a bulk crystal, in VASP, 2 runs (8 atoms): 88 to 351 s each on 16 vCPUs (AMD EPYC).", "r²SCAN bands of a bulk crystal, in VASP (8 atoms): 718 s on 32 vCPUs (AMD EPYC).", "PBEsol relaxation of a bulk crystal, in VASP, which ended unfinished (8 atoms): 273 s on 16 vCPUs (AMD EPYC).", "PBEsol relaxation of a bulk crystal, in VASP (8 atoms): 122 s on 16 vCPUs (AMD EPYC).", "PBEsol bands of a bulk crystal, in VASP (8 atoms): 364 s on 32 vCPUs (AMD EPYC).", "RPBE relaxation of a bulk crystal, in VASP, which ended unfinished (8 atoms): 314 s on 16 vCPUs (AMD EPYC).", "RPBE relaxation of a bulk crystal, in VASP (8 atoms): 87 s on 16 vCPUs (AMD EPYC).", "RPBE bands of a bulk crystal, in VASP (8 atoms): 421 s on 32 vCPUs (AMD EPYC).", "PBEsol relaxation of a wire, in VASP, which ended unfinished, 2 runs (6 atoms): 250 to 271 s each on 16 vCPUs (AMD EPYC).", "PBEsol relaxation of a wire, in VASP, 2 runs (6 atoms): 28 to 49 s each on 16 vCPUs (AMD EPYC, Intel Xeon).", "r²SCAN relaxation of a wire, in VASP (6 atoms): 148 s on 16 vCPUs (AMD EPYC).", "r²SCAN single point of a wire, in VASP, 4 runs (6 atoms): 76 to 583 s each on 16 vCPUs (AMD EPYC, Intel Xeon).", "r²SCAN bands of a wire, in VASP (6 atoms): 648 s on 16 vCPUs (AMD EPYC).", "r²SCAN single point of a bulk crystal, in VASP (8 atoms): 343 s on 16 vCPUs (AMD EPYC).", "PBEsol bands of a wire, in VASP (6 atoms): 229 s on 16 vCPUs (Intel Xeon).", "PBEsol single point of a bulk crystal, in VASP (8 atoms): 114 s on 16 vCPUs (AMD EPYC).", "RPBE bands of a wire, in VASP (6 atoms): 164 s on 16 vCPUs (AMD EPYC).", "RPBE single point of a bulk crystal, in VASP (8 atoms): 153 s on 16 vCPUs (AMD EPYC)."]}